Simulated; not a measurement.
{"material": "amorphous SiO₂/largely crystalline HfO₂ with an oxide layer of 50% Sc and 50% Ta, at 10.9×10¹⁴ cations/cm²", "family": "thinner and thicker dipole layers between amorphous silica and largely crystalline hafnia", "design": {"dopant": "Ta", "codopant": "Sc", "share": 50, "cations": 12}, "added_cations_1e14_per_cm2": {"Sc": 5.44, "Ta": 5.44}, "method": "Learned potentials made this structure. NEP89 quenched the two films, and PET-MAD relaxed them, and then, with every mass set to 25 u, melted the middle of the stack at 5000 K, held it at 3200 K for 4.5 ps, cooled it to 1400 K in 9 ps and then to 100 K, and relaxed it. r²SCAN at 500 eV (PAW, Γ point, dipole correction) then relaxed it for up to 12 steps, towards 0.12 eV/Å. Atoms tagged 0 stayed where the potentials put them, and those tagged 2 moved as one body. The undoped stacks' and crystalline oxides' values were calculated beforehand in the DFT code, with the same PAW files. A threshold shift is the vacuum step of a blank, which is the same stack with a layer of HfO₂, less this stack's. The blank's layer has as many cations as this one. What HSE06 adds to the blank is taken from a blank with eight. No cell was tested for whether bonds still join the silica to the hafnia.", "check_against_measurements": "At this dose the method failed its check. With La, Al and Y, mean shifts from the blank were 0.37 V off, where predicting no shift gives 0.29, though the three came out in the measured order. From the stack with no layer, which wasn't the check's zero, they were 0.20 V off. The measured values were interpolated or scaled from other doses, and the other elements and quantities are unchecked at this one. Measured with Sc alone, in other stacks: −0.05 V for a whole film of its oxide, with fixed charge taken out (Adachi et al., ECS Transactions 11(4), 157, 2007). Measured with Ta alone, in other stacks: about +0.1 V from a cap of unknown dose (Sato et al., VLSI Symposium 2008).", "limits": "There is no silicon channel, gate metal or fixed charge, and the layer was put at the interface by hand. The potentials have no explicit long-range electrostatics. PET-MAD's energies favour large dipoles more than r²SCAN's do, so it probably exaggerates differences between layers. The slab's free faces can set its gap. The melt's height is fixed by an assumed volume for each oxide, which the added thickness mostly repeats.", "note": "This is one small glass. Its step scatters from glass to glass by 0.6 to 1.2 V, depending on the layer, so only the mean of many is a prediction. A state's shares are as the DFT code divides it among the atoms, and another division would give other shares.", "zero_of_the_shifts": "The blank only adds HfO₂ to HfO₂, which should shift nothing, yet its vacuum step lies 0.41 ± 0.05 V from that of the stack with no layer, for an unknown cause. So the zero of these shifts is unsure by about that much, and those from the blank were mostly more negative than the measured ones. This layer's mean shift is negative from the blank and positive from the stack with no layer, so the calculation doesn't show which way it moves a threshold.", "threshold_shift_of_all_cells_V": {"mean": -0.111, "standard_error": 0.075, "cells": 128, "mean_from_the_stack_with_no_layer": 0.299}, "r2SCAN": {"vacuum_step_hafnia_less_silica_eV": -1.111, "slab_gap_eV": 4.135, "highest_filled_state_shares": {"Si": 0.0, "O": 0.95, "Hf": 0.03, "Ta": 0.01, "Sc": 0.01}, "lowest_empty_state_shares": {"Si": 0.0, "O": 0.36, "Hf": 0.16, "Ta": 0.45, "Sc": 0.03}, "threshold_shift_V": -0.494, "largest_force_left_eV_per_angstrom": 0.1, "dopants": {"Sc": {"effective_coordination_number": 4.99, "oxygen_bond_angstrom": 2.1, "share_of_its_oxygens_on_Si": 0.2, "share_of_its_oxygens_on_Hf": 0.48}, "Ta": {"effective_coordination_number": 4.84, "oxygen_bond_angstrom": 1.924, "share_of_its_oxygens_on_Si": 0.22, "share_of_its_oxygens_on_Hf": 0.37}}, "Si_O_Si_bridges": 42, "oxygens_on_one_Si": 11, "O_O_bonds": 0}, "structure_from_the_learned_potentials": {"cell_angstrom": [10.5, 10.5, 31.0], "elements": "Si Si Si O Si O Si O O O O Si Si Si Si O O Si O Si Si O O Si O Si O O Si O O Si O Si O Si Si O Si Si Si O O O O O O O O Si O O O O Si O O O O O O O O O O O O O O O O O O Hf Hf O O O O O O O O O Hf O O O O O O O O Hf O O O Hf O Hf O O Hf O Hf Hf Hf O O O Hf O O Hf Hf O O Hf O O Hf Hf O O O Hf Hf O O Hf Hf O Hf O O O O Hf Hf O O Hf O O Ta O Sc O O O Ta Ta Sc O O O O Sc O Ta O O O O Sc Ta O O O O O O O O O Sc Ta O Sc O", "tags": "101111000111011101011101101001101000010001110000010101001001000001010111211112112111222122212111221211221122222222112222112121111211212112121221111111111111111111111111111111111111", "positions_angstrom": [[1.77, 7.824, 11.14], [4.583, 10.281, 6.374], [5.936, 7.147, 11.423], [10.044, 1.926, 12.356], [8.003, 9.088, 12.816], [9.117, 9.959, 12.058], [7.96, 3.932, 8.76], [3.571, 0.845, 5.616], [2.392, 4.998, 7.879], [1.044, 4.081, 12.242], [5.716, 7.072, 9.821], [8.175, 5.264, 11.382], [2.43, 1.911, 6.133], [2.1, 0.283, 11.265], [4.682, 3.362, 10.518], [3.198, 0.764, 10.193], [4.439, 0.126, 7.977], [1.298, 5.429, 13.139], [9.932, 1.533, 7.633], [5.69, 2.778, 13.282], [9.742, 0.716, 11.303], [4.678, 7.188, 12.408], [4.771, 2.489, 9.155], [0.961, 2.563, 12.866], [5.726, 2.904, 11.645], [3.667, 1.329, 8.779], [2.724, 7.029, 10.088], [2.744, 3.464, 5.705], [8.448, 7.494, 6.931], [6.987, 8.35, 11.788], [2.105, 1.421, 12.44], [3.612, 7.319, 6.662], [0.235, 5.495, 14.401], [7.721, 10.218, 6.193], [0.664, 5.128, 6.013], [2.115, 6.365, 8.71], [6.062, 6.389, 8.4], [7.068, 2.225, 13.934], [2.249, 4.91, 6.254], [8.604, 1.15, 8.486], [9.87, 1.815, 6.029], [3.686, 4.481, 10.769], [8.884, 6.473, 10.544], [8.22, 3.988, 10.372], [9.361, 3.34, 5.692], [0.924, 1.578, 5.564], [7.606, 2.42, 8.302], [9.434, 7.773, 8.209], [8.337, 8.736, 5.891], [10.001, 7.134, 9.577], [4.711, 6.505, 7.54], [2.617, 0.194, 15.844], [7.852, 10.403, 7.806], [0.652, 0.388, 10.583], [9.651, 4.77, 6.435], [9.295, 4.494, 8.008], [0.582, 6.038, 9.124], [6.132, 10.405, 5.848], [3.072, 6.178, 5.605], [5.276, 4.11, 14.142], [4.128, 8.732, 6.075], [7.008, 7.414, 7.625], [8.808, 6.131, 6.101], [6.715, 4.896, 8.39], [2.352, 7.602, 7.671], [8.71, 5.066, 12.9], [8.712, 0.802, 5.45], [2.379, 9.24, 11.692], [2.51, 1.845, 7.761], [8.771, 1.033, 10.066], [6.642, 5.691, 11.688], [1.366, 6.809, 12.335], [8.626, 1.616, 25.477], [3.07, 6.82, 21.424], [8.506, 10.318, 21.363], [7.064, 6.729, 19.497], [4.497, 1.579, 21.908], [8.595, 3.367, 23.523], [0.019, 3.55, 16.603], [7.583, 0.802, 16.447], [0.941, 8.602, 25.55], [4.492, 8.572, 21.866], [4.456, 5.055, 21.777], [4.413, 6.816, 19.937], [4.75, 5.104, 24.007], [8.629, 8.608, 25.486], [8.593, 10.356, 23.531], [9.703, 8.61, 21.885], [5.87, 3.358, 23.71], [3.38, 1.609, 25.489], [8.598, 6.866, 23.521], [4.608, 10.4, 19.923], [0.625, 6.861, 23.721], [3.053, 3.307, 21.377], [10.272, 10.364, 20.15], [9.691, 5.066, 21.905], [3.381, 8.6, 25.477], [7.339, 6.858, 25.103], [9.436, 1.588, 18.495], [10.005, 5.112, 24.008], [4.499, 3.19, 19.974], [7.256, 3.92, 16.869], [7.334, 3.362, 25.103], [3.346, 6.838, 23.529], [8.21, 6.909, 21.471], [3.287, 10.315, 21.455], [10.006, 8.607, 24.02], [3.34, 10.361, 23.532], [3.341, 3.349, 23.523], [3.379, 5.095, 25.483], [10.006, 1.61, 24.015], [0.939, 1.61, 25.545], [0.936, 5.11, 25.541], [7.337, 10.36, 25.111], [8.6, 6.918, 18.111], [10.295, 10.307, 16.576], [0.618, 3.36, 23.724], [2.09, 10.356, 25.12], [6.19, 8.605, 25.535], [0.619, 10.357, 23.737], [8.25, 3.383, 21.46], [5.632, 4.996, 19.996], [6.184, 5.109, 25.532], [7.142, 5.131, 21.531], [8.626, 5.116, 25.474], [0.416, 5.103, 20.26], [5.85, 1.559, 20.252], [7.192, 8.645, 21.384], [7.293, 0.04, 19.591], [2.089, 6.852, 25.114], [8.909, 3.443, 17.789], [9.687, 6.862, 20.118], [4.749, 1.609, 24.013], [1.744, 6.64, 19.752], [6.187, 1.615, 25.536], [9.756, 1.663, 21.796], [4.868, 8.236, 17.895], [4.757, 8.604, 24.01], [0.514, 8.424, 19.923], [5.865, 10.359, 23.726], [1.556, 1.179, 18.544], [2.09, 3.356, 25.112], [5.871, 6.854, 23.712], [7.005, 3.282, 19.714], [1.446, 4.479, 15.823], [8.906, 7.935, 13.601], [3.484, 6.635, 17.942], [7.247, 9.986, 13.886], [2.018, 8.721, 21.295], [0.357, 8.221, 10.414], [6.393, 0.79, 15.082], [8.541, 6.312, 14.413], [3.244, 1.843, 15.019], [9.657, 3.38, 19.999], [1.854, 5.821, 17.002], [1.809, 8.817, 18.294], [7.396, 8.318, 17.052], [5.314, 3.881, 16.467], [1.573, 3.416, 19.892], [1.474, 10.344, 17.24], [2.629, 5.259, 14.065], [9.606, 5.189, 18.447], [3.089, 3.551, 16.153], [5.129, 1.904, 16.13], [8.638, 10.322, 17.817], [0.366, 1.772, 19.986], [7.21, 1.565, 21.709], [4.853, 5.101, 18.07], [4.697, 1.53, 13.635], [9.566, 8.586, 18.42], [5.267, 9.657, 15.448], [1.357, 2.725, 14.422], [1.941, 5.085, 21.72], [6.704, 6.709, 14.732], [1.962, 1.392, 21.257], [5.655, 8.572, 19.967], [5.723, 8.067, 16.225], [4.378, 6.695, 15.856], [4.536, 5.982, 13.933], [8.994, 6.325, 16.184]]}, "structure_after_r2SCAN": {"cell_angstrom": [10.5, 10.5, 31.0], "elements": "Si Si Si O Si O Si O O O O Si Si Si Si O O Si O Si Si O O Si O Si O O Si O O Si O Si O Si Si O Si Si Si O O O O O O O O Si O O O O Si O O O O O O O O O O O O O O O O O O Hf Hf O O O O O O O O O Hf O O O O O O O O Hf O O O Hf O Hf O O Hf O Hf Hf Hf O O O Hf O O Hf Hf O O Hf O O Hf Hf O O O Hf Hf O O Hf Hf O Hf O O O O Hf Hf O O Hf O O Ta O Sc O O O Ta Ta Sc O O O O Sc O Ta O O O O Sc Ta O O O O O O O O O Sc Ta O Sc O", "tags": "101111000111011101011101101001101000010001110000010101001001000001010111211112112111222122212111221211221122222222112222112121111211212112121221111111111111111111111111111111111111", "positions_angstrom": [[1.814, 7.628, 11.192], [4.583, 10.281, 6.374], [6.036, 7.05, 11.464], [10.11, 1.776, 12.273], [8.237, 8.806, 12.858], [9.162, 9.833, 12.048], [7.96, 3.932, 8.76], [3.571, 0.845, 5.616], [2.392, 4.998, 7.879], [1.24, 3.819, 12.109], [5.774, 6.998, 9.864], [8.232, 5.147, 11.358], [2.43, 1.911, 6.133], [2.147, 0.084, 11.198], [4.933, 3.091, 10.653], [3.218, 0.685, 10.159], [4.439, 0.126, 7.977], [1.514, 5.116, 13.076], [9.932, 1.533, 7.633], [5.866, 2.138, 13.209], [9.785, 0.556, 11.253], [4.777, 7.039, 12.435], [4.771, 2.489, 9.155], [1.048, 2.331, 12.77], [5.974, 2.29, 11.556], [3.667, 1.329, 8.779], [2.766, 6.856, 10.109], [2.744, 3.464, 5.705], [8.448, 7.494, 6.931], [7.146, 8.183, 11.826], [2.172, 1.173, 12.398], [3.612, 7.319, 6.662], [0.437, 5.09, 14.323], [7.721, 10.218, 6.193], [0.664, 5.128, 6.013], [2.115, 6.365, 8.71], [6.062, 6.389, 8.4], [7.204, 1.574, 13.907], [2.249, 4.91, 6.254], [8.604, 1.15, 8.486], [9.87, 1.815, 6.029], [4.207, 4.278, 11.298], [8.851, 6.36, 10.458], [8.201, 3.88, 10.357], [9.361, 3.34, 5.692], [0.924, 1.578, 5.564], [7.606, 2.42, 8.302], [9.434, 7.773, 8.209], [8.337, 8.736, 5.891], [9.99, 7.076, 9.563], [4.711, 6.505, 7.54], [2.688, -0.307, 15.645], [7.852, 10.403, 7.806], [0.69, 0.188, 10.526], [9.651, 4.77, 6.435], [9.295, 4.494, 8.008], [0.578, 6.016, 9.066], [6.132, 10.405, 5.848], [3.072, 6.178, 5.605], [5.472, 3.526, 13.963], [4.128, 8.732, 6.075], [7.008, 7.414, 7.625], [8.808, 6.131, 6.101], [6.715, 4.896, 8.39], [2.352, 7.602, 7.671], [8.92, 4.841, 12.769], [8.712, 0.802, 5.45], [2.457, 9.057, 11.64], [2.51, 1.845, 7.761], [8.808, 0.948, 10.048], [6.714, 5.563, 11.754], [1.504, 6.561, 12.364], [8.74, 0.859, 25.342], [3.215, 6.094, 21.308], [8.667, 9.568, 21.231], [7.191, 6.019, 19.396], [4.644, 0.828, 21.767], [8.71, 2.61, 23.388], [0.105, 3.005, 16.586], [7.614, 0.393, 16.582], [1.056, 7.845, 25.415], [4.633, 7.835, 21.75], [4.587, 4.309, 21.631], [4.581, 6.121, 19.855], [4.865, 4.347, 23.872], [8.744, 7.851, 25.351], [8.707, 9.598, 23.396], [9.832, 7.859, 21.762], [5.984, 2.6, 23.575], [3.494, 0.852, 25.354], [8.713, 6.109, 23.386], [4.784, 9.649, 19.787], [0.74, 6.104, 23.586], [3.209, 2.558, 21.228], [10.469, 9.636, 20.075], [9.826, 4.335, 21.767], [3.496, 7.842, 25.342], [7.454, 6.1, 24.968], [9.59, 0.872, 18.394], [10.12, 4.355, 23.873], [4.686, 2.448, 19.851], [7.331, 3.492, 16.78], [7.449, 2.605, 24.968], [3.461, 6.081, 23.394], [8.371, 6.164, 21.326], [3.452, 9.574, 21.319], [10.12, 7.85, 23.885], [3.455, 9.604, 23.397], [3.456, 2.592, 23.388], [3.494, 4.338, 25.348], [10.121, 0.853, 23.88], [1.054, 0.853, 25.41], [1.051, 4.353, 25.406], [7.452, 9.602, 24.976], [8.73, 6.254, 17.998], [10.407, 9.622, 16.44], [0.732, 2.603, 23.589], [2.205, 9.598, 24.985], [6.305, 7.848, 25.4], [0.734, 9.6, 23.602], [8.404, 2.636, 21.318], [5.769, 4.275, 19.847], [6.299, 4.351, 25.397], [7.286, 4.373, 21.378], [8.741, 4.359, 25.339], [0.569, 4.366, 20.134], [6.012, 0.812, 20.099], [7.34, 7.9, 21.25], [7.481, -0.692, 19.472], [2.204, 6.095, 24.979], [8.892, 2.742, 17.713], [9.884, 6.149, 19.985], [4.864, 0.852, 23.878], [1.933, 5.908, 19.601], [6.302, 0.858, 25.401], [9.889, 0.933, 21.663], [4.945, 7.48, 17.709], [4.872, 7.846, 23.875], [0.688, 7.715, 19.751], [5.98, 9.602, 23.591], [1.685, 0.458, 18.357], [2.204, 2.599, 24.977], [5.986, 6.097, 23.577], [7.211, 2.536, 19.506], [1.49, 3.953, 15.772], [9.282, 7.656, 13.436], [3.534, 6.008, 17.948], [7.54, 9.462, 14.115], [2.175, 7.988, 21.141], [0.377, 8.04, 10.516], [6.475, 0.252, 15.163], [8.922, 6.047, 14.317], [3.332, 1.378, 14.881], [9.834, 2.655, 19.887], [1.947, 5.332, 16.897], [1.962, 8.118, 18.112], [7.468, 7.685, 17.041], [5.391, 3.561, 16.245], [1.743, 2.683, 19.752], [1.609, 9.655, 17.043], [2.842, 4.863, 13.941], [9.568, 4.464, 18.389], [3.149, 3.056, 16.041], [5.194, 1.474, 15.982], [8.749, 9.644, 17.688], [0.516, 1.042, 19.83], [7.344, 0.839, 21.564], [4.877, 4.446, 18.001], [4.789, 0.961, 13.507], [9.673, 7.93, 18.353], [5.391, 9.088, 15.438], [1.403, 2.406, 14.326], [2.07, 4.351, 21.583], [7.128, 6.423, 14.603], [2.132, 0.639, 21.083], [5.831, 7.823, 19.82], [5.883, 7.408, 16.056], [4.852, 5.828, 15.573], [4.711, 5.34, 13.462], [9.348, 5.956, 16.105]]}, "run_times": ["melt and quench of 2 cells with the learned potential PET-MAD, 64 runs (180 atoms): 2,666 to 7,675 s each on 4 vCPUs (AMD EPYC, Intel Xeon).", "r²SCAN relaxation, 128 runs (180 atoms): 144 to 955 s each on 16 vCPUs (AMD EPYC, Intel Xeon).", "HSE06 single point, 4 runs (180 atoms): 532 to 933 s each on 16 vCPUs (AMD EPYC)."]}